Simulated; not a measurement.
{"formula": "Mg2Pt", "space_group": "I4/mcm", "property": "Bader charges", "method": {"name": "r²SCAN, with Bader's analysis of the density", "program": "our DFT code", "known_error": "In our tests on over 100 crystals, our DFT code's and VASP's mean charges of an element differed by 0.01 e in the median, and by about 0.3 e at most, in perchlorates, where our DFT code's match a calculation with all the electrons."}, "notes": ["A Bader charge is not an oxidation state: in a salt it's usually smaller, and in an alloy it also counts how the atoms share the space.", "Our own script averages the atoms' charges, and gives any maximum of the density on a bond between two like atoms of a non-metal or metalloid to those atoms.", "Electrons between the atoms, as in an electride, count as an atom's unless the density has a maximum there.", "The values leave out spin–orbit coupling."], "structure": {"cell": {"a": 6.306, "c": 5.647}, "sites": [["Mg", "8h", 0.1825, 0.6825, 0], ["Pt", "4a", 0, 0, 0.25]], "relaxed_in": "r²SCAN", "starting_structure": "a calculated one from the Materials Project"}, "values": {"mean_charges_e": {"Mg": 1.46, "Pt": -2.93}, "mean_basin_volumes_Å3": {"Mg": 7.9, "Pt": 40.3}}, "ground_state": {"method": "r²SCAN", "program": "our DFT code", "energy_above_hull_meV_per_atom": 0, "magnetic_order": "none"}, "run_times": {"this_property": ["Our DFT code, r²SCAN single point with Bader charges (6 atoms, 768 k-points): 6 s on 4 vCPUs (AMD EPYC)."]}}